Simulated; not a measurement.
{"formula": "W2MoSe6", "space_group": "P-6m2", "property": "point defect", "of": {"defect": "Re on Mo's site"}, "method": {"name": "HSE06 supercell at one k-point, with the atoms held where r²SCAN+rVV10 left them after a search in PBEsol, and corrected for its size", "program": "VASP 6.6.1, with our DFT code for the band gap and the permittivities, and pydefect 0.10.1 for the correction"}, "notes": ["Charges from +3 to −1 were calculated, in a supercell of 81 atoms whose images lie 9.9 Å apart. There, at one mean-value k-point, away from Γ, VASP relaxed 16 defect structures with PBEsol, and then, with r²SCAN+rVV10, the best at each charge that the defect held. A relaxation stops, often at its first step in the second functional, once it is predicted to gain under 4 meV more in the first or 8 meV in the second, and that gain is counted. One that runs out of steps may have up to 50 meV left. The size correction (after Kumagai and Oba) uses a static permittivity of 5.6 to 14.7 by axis.", "Spin–orbit coupling is left out, though it is strong in the 5d shell of Re, so any level or spin that involves that shell is less sure.", "The remaining notes are on the crystal's structure and ground state.", "The gap in r²SCAN+rVV10 is typically 20 to 30% too narrow, by our tests."], "caution": "Some of these results are doubtful; see the notes after them.", "structure": {"cell": {"a": 3.301, "c": 20.302}, "sites": [["W", "2g", 0, 0, 0.3232], ["Mo", "1c", "1/3", "2/3", 0], ["Se", "2g", 0, 0, 0.0817], ["Se", "2h", "1/3", "2/3", 0.2412], ["Se", "2h", "1/3", "2/3", 0.4052]], "relaxed_in": "r²SCAN+rVV10", "starting_structure": "a calculated one from the Alexandria database"}, "values": {"stable_charges": null, "transition_levels": null}, "ground_state": {"method": "r²SCAN+rVV10", "program": "our DFT code", "energy_above_hull_meV_per_atom": 11, "magnetic_order": "none"}, "notes_on_the_results": {"notes": ["VASP then ran HSE06 on three of the defect's structures and on the perfect cell, with the atoms held. Those are the states that were stable in r²SCAN or might become so, with any other spin that lay lowest in PBEsol but that neither of the two could hold, and the hybrid hasn't tested any other charge. The valence-band top is the perfect cell's highest level, moved by r²SCAN's step from its k-point to the true top, and the gap of 1.5 eV is HSE06's by our DFT code. These values leave out spin–orbit coupling, which narrows the ground state's gap by 0.08 eV.", "Its levels in HSE06 aren't settled, since not every run finished soundly.", "Counting from the valence-band top, the study from r²SCAN+rVV10's energies, in the same gap, has (+1/0) at 0.98 eV.", "These further numbers aren't settled. HSE06 has only a state at a charge of 0, and so no level.", "The remaining notes are on the crystal's structure and ground state.", "The crystal lies 11 meV per atom above another structure of this formula, one from our own calculations in space group Cmcm."], "on_the_method": {"known_error": "Twenty donors' levels were 0.13 eV from measured ones on average, but the eight deeper than 0.1 eV were 0.3 off and the worst 1.2."}}, "run_times": {"this_property": ["Our DFT code, r²SCAN single point, 2 runs (9 atoms): 13 s (98 k-points) and 17 s (242 k-points) on 4 vCPUs (AMD EPYC).", "Our DFT code, r²SCAN single point with band energies, 2 runs (9 atoms, 98 k-points): 18 s (bands at 23 k-points) and 23 s (bands at 47 k-points) on 4 vCPUs (AMD EPYC).", "Our DFT code, HSE06 single point with band energies (9 atoms, 128 k-points, bands at 3 k-points): 95 s on 16 vCPUs (Intel Xeon).", "Our DFT code, r²SCAN single point with band energies (9 atoms, 162 k-points, bands at 4 k-points): 18 s on 4 vCPUs (Intel Xeon).", "Our DFT code, r²SCAN DFPT Γ-point phonons, permittivity and Born charges with their ground state (9 atoms, 200 k-points, further k-points of its own for the field's response): 99 s on 16 vCPUs (Intel Xeon).", "pydefect, finite-size charge corrections, 15 runs: 2 to 3 s each on 4 vCPUs (Intel Xeon), summing to 32 s.", "Its runs, timed or not, include those on the perfect crystal, and the semilocal search for the defect's structures."]}}